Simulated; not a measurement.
{"formula": "La2OBr3", "space_group": "C2/m", "property": "relaxed structure and formation energy", "method": {"name": "r²SCAN+rVV10", "program": "dft"}, "notes": ["The hull is built from a list of measured and predicted phases of these elements, in the same method. Most of those were relaxed by a learned potential and then loosely by DFT, which in a few left the potential's cell as it was.", "A label such as La1 counts that element's sites, in the structure's order.", "The formation energy is relative to double hcp La, O₂ molecules and solid Br₂.", "Our list of phases has no other structure of this formula, so none was compared.", "The gap of a halide in r²SCAN+rVV10 is typically 25 to 35% too narrow, by our tests."], "values": {"formation_energy_eV_per_atom": -2.681, "energy_above_hull_meV_per_atom": 25, "cohesive_energy_eV_per_atom": 5.31, "band_gap_eV": 1.13, "gap_is_direct": false, "least_direct_gap_eV": 1.22, "density_g_per_cm3": 5.26, "volume_Å3_per_atom": 28.07, "magnetic_order": "none", "dimensions_of_bonding": 3, "is_polar": false, "nearest_neighbours_Å": {"La–O": 2.39, "La–Br": 3.0}, "neighbours": {"La1": "2 O at 2.41 and 2.43 Å (88° apart) and 5 Br (2 at 3.08, 2 at 3.10 and 1 at 3.44 Å)", "La2": "2 O at 2.39 Å (122° apart) and 5 Br at 3.00 to 3.13 Å", "O": "4 La (2 at 2.39, 1 at 2.41 and 1 at 2.43 Å)", "Br1": "3 La (1 at 3.12 and 2 at 3.13 Å)", "Br2": "4 La (1 at 3.03, 2 at 3.10 and 1 at 3.44 Å)", "Br3": "3 La (1 at 3.00 and 2 at 3.08 Å)"}, "shortest_distances_of_other_pairs_Å": {"La–La": 3.47}, "lowest_mixture_of_other_formulas": [{"formula": "LaOBr", "space_group": "P4/nmm", "share_of_atoms": 0.5, "formation_energy_eV_per_atom": -3.334, "structure_is_from": "the Materials Project"}, {"formula": "La2Br5", "space_group": "P2_1/m", "share_of_atoms": 0.389, "formation_energy_eV_per_atom": -2.213, "structure_is_from": "the Materials Project"}, {"formula": "LaBr", "space_group": "P6_3/mmc", "share_of_atoms": 0.111, "formation_energy_eV_per_atom": -1.605, "structure_is_by_analogy": true}], "energy_above_that_mixture_meV_per_atom": 25}, "structure": {"cell": {"a": 16.632, "b": 4.18, "c": 10.998, "beta": 118.24}, "sites": [["La", "4i", 0.0849, 0, 0.4506], ["La", "4i", 0.3684, 0, 0.2148], ["O", "4i", 0.0799, 0, 0.6675], ["Br", "4i", 0.1591, 0, 0.0139], ["Br", "4i", 0.2659, 0, 0.3811], ["Br", "4i", 0.4477, 0, 0.7742]], "relaxed_in": "r²SCAN+rVV10", "before_relaxation": {"source": "a calculated one from the Open Quantum Materials Database", "space_group": "C2/m", "cell": {"a": 17.718, "b": 4.199, "c": 11.465, "beta": 121.29}, "sites": [["La", "4i", 0.0801, 0, 0.4555], ["La", "4i", 0.3676, 0, 0.218], ["O", "4i", 0.0793, 0, 0.6642], ["Br", "4i", 0.1642, 0, 0.0078], ["Br", "4i", 0.2736, 0, 0.3801], ["Br", "4i", 0.4557, 0, 0.7641]]}}, "notes_on_the_results": {"notes": ["DFT reaches this structure both by itself and after a learned potential has taken the relaxation's first steps. No distortion of lower symmetry was looked for, except any that an order of spins or orbitals brings, so the crystal may be unstable against one.", "Through its 2 O and 5 Br, La1 shares edges with 9 La, and a corner with 1 La. Through its 2 O and 5 Br, La2 shares edges with 8 La, and a corner with 1 La.", "The crystal's strongest bonds, judged by their lengths, formed layers before its relaxation, and now form a three-dimensional network. A bond that joins them, La–Br, has shortened from 3.95 to 3.44 Å.", "No moments survive from a start with parallel spins.", "The band gap is indirect, from the zone-boundary point k = (0.5, 0.5, 0) to the zone-boundary point k = (0, 0, 0.5). The least direct gap lies at the zone-boundary point k = (0, 0, 0.5). Here k is in the reciprocal axes of the conventional cell."], "on_the_method": {"known_error": "On compounds with a large volume per atom in our tests, it missed measured formation enthalpies by 0.06 eV per atom and volumes by 1.7% on average. Its competing phases and elements may have used any of our builds. Put on one zero, their energies agreed within 0.13 meV per atom in nine of ten, but about one magnetic run in fifty ended in another state."}}, "run_times": {"relaxation_and_ground_state": ["The learned potential PET-MAD, first guess at the structure, which DFT may not use (12 atoms): 13 s on 4 vCPUs (AMD EPYC).", "r²SCAN+rVV10 single point, 2 runs (12 atoms, 36 k-points, spin-polarised): 18 to 23 s each on 4 vCPUs (Intel Xeon).", "r²SCAN+rVV10 single point (12 atoms, 120 k-points): 5 s on 16 vCPUs (AMD EPYC).", "r²SCAN+rVV10 relaxation, 3 runs (12 atoms): from 5 s (24 k-points, 2 steps) to 11 s (60 k-points, 6 steps) on 16 vCPUs, summing to 25 s.", "r²SCAN+rVV10 single point with band energies, 2 runs (12 atoms, 36 k-points): 7 s (bands at 87 k-points) and 7 s (bands at 32 k-points) on 16 vCPUs.", "Together these used 15 vCPU-minutes."]}}